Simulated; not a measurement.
{"formula": "Rb8Ni3O8", "space_group": "C2/m", "property": "refractive index and optical absorption", "method": {"name": "r²SCAN+U by independent particles, moved to HSE06's gap, without excitons, local fields, phonons or spin–orbit coupling", "program": "dft", "known_error": "We have no test on magnets, and in our tests on 54 other crystals with direct gaps over 1.2 eV, it missed the refractive index measured below the gap by 3% on average."}, "notes": ["In a magnet one shift for all transitions is crude, and those within an ion's own shell, which colour many such crystals, are missing.", "The onsets share the error of HSE06's gap. In our tests on 44 magnetic insulators of 3d metals, HSE06 missed the measured gap, mostly an edge of absorption, by 0.7 eV on average, and was usually too wide.", "The remaining notes are on the crystal's structure and ground state.", "In our tests on oxides, the gap in r²SCAN with a U missed measured ones by 0.5 eV on average, and was about as often too wide as too narrow.", "r²SCAN+U can choose the wrong magnetic order, or give one to a crystal that really has none."], "values": {"refractive_index_at_long_wavelengths": 1.73, "electronic_permittivity": 2.99, "refractive_index_at_589_nm": 1.8, "refractive_index_at_589_nm_by_polarisation": {"along b": 1.62, "at 43° from a": 1.82, "at 26° from c": 1.95}, "birefringence_at_long_wavelengths": 0.249, "birefringence_at_589_nm": 0.336, "abbe_number": null, "onset_of_direct_absorption_at_1_per_μm_eV": 2.72, "onset_above_band_gap_eV": 0.01, "onset_of_direct_absorption_at_10_per_μm_eV": 2.74, "direct_absorption_at_589_nm_per_μm": 0, "efficiency_of_an_ideal_solar_cell_0.5_μm_thick_by_direct_absorption_percent": 4.5}, "structure": {"cell": {"a": 19.955, "b": 5.694, "c": 8.078, "beta": 107.04}, "sites": [["Rb", "4i", 0.1058, 0, 0.4576], ["Rb", "4i", 0.1687, 0, 0.9644], ["Rb", "4i", 0.304, 0, 0.7011], ["Rb", "4i", 0.4751, 0, 0.2595], ["Ni", "2a", 0, 0, 0], ["Ni", "4i", 0.3114, 0, 0.2922], ["O", "4i", 0.0191, 0, 0.8099], ["O", "4i", 0.2299, 0, 0.334], ["O", "4i", 0.3245, 0, 0.0887], ["O", "4i", 0.3885, 0, 0.4794]], "relaxed_in": "r²SCAN+U (U = 2.4 eV on Ni)", "starting_structure": "a calculated one from the Alexandria database"}, "ground_state": {"method": "r²SCAN+U", "program": "dft", "energy_above_hull_meV_per_atom": 25, "magnetic_order": "antiferromagnetic"}, "notes_on_the_results": {"notes": ["Every transition is moved up by 1.19 eV, which makes the least direct gap 2.72 eV, as in HSE06. That is also its band gap, to within 0.02 eV.", "The transition across r²SCAN+U's least direct gap is weak: its Kane energy 2|p|²/m is 0.04 eV, as a mean over polarisations. That is summed over the 2 transitions within about 0.03 eV of the lowest. The first transition at that point whose mean Kane energy is 1 eV or more lies 2.10 eV higher. But absorption is strong just above that gap, so the transition across the least direct gap doesn't describe the edge.", "Some polarisation reaches 1 per μm at 2.72 eV, and each has done so by 3.62 eV. But they don't all reach it at once until 3.98 eV.", "Up to 10 eV, the mean ε₂, smoothed by 0.1 eV, has 5 peaks, of which the lowest in energy and the most prominent are 1.8 at 3.7 eV, 4.8 at 4.9 eV, 1.9 at 6.2 eV and 2.1 at 7.1 eV.", "The mean index rises by 0.1039 from 656 to 486 nm, for an Abbe number of 7.7, which doesn't count, since the crystal absorbs at or near those wavelengths.", "Sunlight (AM1.5G) offers 4.0 mA/cm² above the band gap of 2.70 eV, of which a film 500 nm thick on a mirror, with no reflection at its front, absorbs 2.0. With only the radiative loss of a perfect absorber with that gap, a film's efficiency would be 4.5%."]}, "run_times": {"this_property": ["HSE06 single point with band energies (38 atoms, 8 k-points, bands at 4 k-points, spin-polarised): 2.2 min on 32 vCPUs (Intel Xeon).", "r²SCAN+U single point with independent-particle optics (38 atoms, 60 k-points, 30-point k-mesh for the optics, 366 bands, k·p interpolation between the k-points, spin-polarised): 2.8 min on 16 vCPUs (AMD EPYC).", "r²SCAN+U single point with independent-particle optics (38 atoms, 60 k-points, 1 k-point for the optics, 94 empty bands, spin-polarised): 6.0 min on 16 vCPUs (Intel Xeon).", "Together these used 3.5 vCPU-hours."]}}